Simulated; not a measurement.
{"reaction": "SnCl3(NMe2) → SnCl2(NMe2) + Cl", "what": "Loss of Cl from trichloro(dimethylamido)tin as a radical, in the gas", "ligands": {"NMe2": "dimethylamido"}, "about": "Each species is calculated as one uncharged molecule in vacuum, in its lowest form found, whatever its form in a real solid, liquid or vapour. Molecules are chosen to fill series, and some have never been made.", "series": ["Loss of Cl from MCl3(NMe2) as a radical, in the gas", "Loss of X from Sn(NMe2)X3 as a radical, in the gas", "Loss of Cl from SnCl3Z as a radical, in the gas", "Loss of Cl from SnClₙ(NMe2)₄₋ₙ as a radical, in the gas"], "method": {"program": "The DFT code, in Gaussian basis sets, with all electrons and scalar relativity (X2C).", "structures": "Shapes, conformers and spins were searched with the learned potential OrbMol-v2. The lowest few of each spin were then relaxed in PBE0-D3(BJ), which also gave the harmonic vibrations. That used x2c-TZVPPall on C and H, and the energies' basis on other atoms.", "energies": "Single points on those structures, each with a search for lower electronic states, in x2c-TZVPPall (quadruple zeta from K on) with added diffuse functions, and with no counterpoise correction. Open shells are unrestricted, and so is a singlet where that lowers it. Each species has the spin that is lowest in ωB97M-V, which is the main method. ωB97M(2) is a double hybrid.", "CCSD(T)": "On restricted Hartree–Fock orbitals, in x2c-TZVPPall, plus MP2's change on going to x2c-QZVPPall with added diffuse functions. Hf to Hg instead have cc-pwCVTZ-PP and cc-pwCVQZ-PP, with core potentials. The valence is correlated, with any shells just under it, and the rest is frozen. It isn't extrapolated to a complete basis.", "thermal_terms": "An ideal gas at 1 bar, of rigid rotors with PBE0-D3(BJ)'s unscaled harmonic vibrations. The entropy of modes under about 100 cm⁻¹ is damped by Grimme's formula. Only one conformer counts, so entropies and free energies of floppy molecules are rough. All the methods share these terms, and the spin–orbit shift.", "charges_and_bond_orders": "Intrinsic charges and spin populations come from the DFT code's own form of intrinsic atomic orbitals, and bond orders are Wiberg–Mayer indices in similar orbitals.", "spin_orbit_coupling": "Its shift is that of self-consistent two-component PBE0, in a triple-zeta basis with spin–orbit core potentials on heavy atoms. A light degenerate radical has its first-order lowering instead, and a free F, Cl or Br atom has its hydride's shift plus that lowering (an atom's from the DFT code's built-in PBE atom)."}, "check_against_measurements": "On 36 measured main-group bond enthalpies (nearly all to H, halogens or alkyls, and none of them to Ga or In), ωB97M-V is off by a mean of 10 kJ/mol (3.1%), and passes the marks that were set beforehand. Its changes between like molecules are 18% off, and 40 of the 40 clear ones have the right sign. The other methods' mean errors are PBE0-D3(BJ) 4.7% on 39, r²SCAN-D4 5.4% on 39, ωB97M(2) 3.3%, CCSD(T) 3.3% on 38. Cases that the two ωB97M functionals were probably fitted to don't count for those.", "check_of_the_search": "Of 139 random reactions that were searched again, with 2.5 times the effort and other random starts, 0 of 263 species and 2 of 32 saddles came out over 4 kJ/mol lower. The largest fall in a barrier was 41 kJ/mol (13%). The reaction enthalpies moved by a mean of 0.1 kJ/mol (0.04%). That leaves out 1 whose repeat hadn't ended.", "products_less_reactants": {"enthalpy_at_298_K_kJ_per_mol": {"ωB97M-V": 329.1, "PBE0-D3(BJ)": 316.9, "r²SCAN-D4": 307.8, "ωB97M(2)": 334.2, "CCSD(T)": 324.5}, "agreement": "The 5 values agree on its sign. They span 26 kJ/mol, or 8% of ωB97M-V's.", "its_parts_kJ_per_mol": {"ωB97M-V electronic energy": 338.5, "spin–orbit shift": -3.6, "PBE0-D3(BJ) zero-point energy": -9.9, "heating to 298 K": 4.1}, "PBE0-D3(BJ)_entropy_at_298_K_J_per_mol_K": 156, "ωB97M-V_Gibbs_energy_at_1_bar_kJ_per_mol": {"298 K": 283, "500 K": 251, "700 K": 220}, "D3(BJ)_dispersion's_part_of_PBE0's_value_kJ_per_mol": 6.8}, "the_broken_bond_in_PBE0-D3(BJ)": {"ligand": "Cl", "distances_Å": {"Sn–Cl": 2.319}, "bond_order": 0.8, "relaxed_force_constant_N_per_m": 220, "ligand's_intrinsic_charge_e": -0.37, "ligand's_Bader_charge_e": -0.56, "electronic_energy_to_part_the_unrelaxed_fragments_kJ_per_mol": 350, "their_relaxation_afterwards_kJ_per_mol": {"the rest": -27, "the ligand": 0}}, "ceilings_on_the_rate": {"method": "A rough ceiling, as no path was searched: the equilibrium constant, times the rate at which the two products would rejoin if every collision of hard spheres 5 Å across did so, and at most kT/h. A barrier to rejoining, a change of spin or the need to line up makes the real rate lower, perhaps by powers of ten. It's the forward rate alone, in the high-pressure limit, so a small molecule at a reactor's pressure can be far slower, and a surface far faster. The rates aren't checked against measurements, and an error of 10 kJ/mol changes one 8-fold at 300 °C. The methods share their entropies, whose error can be tenfold too, and isn't in the spread.", "200 °C": {"log10_of_the_rate_per_s": {"ωB97M-V": -18.4, "PBE0-D3(BJ)": -17.0, "r²SCAN-D4": -16.0, "ωB97M(2)": -18.9, "CCSD(T)": -17.9}, "spread_across_methods_in_powers_of_ten": 2.9, "in_ωB97M-V": {"set_by": "the products' parting", "ΔH_kJ_per_mol": 330, "log10_of_the_prefactor_of_exp(−ΔH/RT)_per_s": 18.0}}, "300 °C": {"log10_of_the_rate_per_s": {"ωB97M-V": -12.1, "PBE0-D3(BJ)": -11.0, "r²SCAN-D4": -10.1, "ωB97M(2)": -12.5, "CCSD(T)": -11.7}, "spread_across_methods_in_powers_of_ten": 2.4, "in_ωB97M-V": {"set_by": "the products' parting", "ΔH_kJ_per_mol": 330, "log10_of_the_prefactor_of_exp(−ΔH/RT)_per_s": 18.0}}, "400 °C": {"log10_of_the_rate_per_s": {"ωB97M-V": -7.7, "PBE0-D3(BJ)": -6.7, "r²SCAN-D4": -6.0, "ωB97M(2)": -8.0, "CCSD(T)": -7.3}, "spread_across_methods_in_powers_of_ten": 2.0, "in_ωB97M-V": {"set_by": "the products' parting", "ΔH_kJ_per_mol": 330, "log10_of_the_prefactor_of_exp(−ΔH/RT)_per_s": 18.0}}}, "species": [{"species": "SnCl3(NMe2)", "name": "trichloro(dimethylamido)tin", "formula": "C2H6Cl3NSn", "spin": "singlet", "starts_relaxed": {"by the learned potential": 16, "by DFT, until clearly higher": 1}, "in_PBE0-D3(BJ)": {"bonds_to_the_centre": [{"ligand": "Cl", "count": 1, "distances_Å": {"Sn–Cl": 2.319}, "bond_order": 0.8, "relaxed_force_constant_N_per_m": 220, "ligand's_intrinsic_charge_e": -0.37}, {"ligand": "Cl", "count": 2, "distances_Å": {"Sn–Cl": 2.301}, "bond_order": 0.84, "relaxed_force_constant_N_per_m": 240, "ligand's_intrinsic_charge_e": -0.35}, {"ligand": "NMe2", "count": 1, "distances_Å": {"Sn–N": 1.996}, "bond_order": 0.83, "relaxed_force_constant_N_per_m": 269, "ligand's_intrinsic_charge_e": -0.28}], "angles_degrees": {"Cl–Sn–Cl": [107, 110], "Cl–Sn–N": [109, 115]}, "centre's_charge_e": {"intrinsic": 1.35, "Bader": 2.08}, "dipole_moment_D": 2.88, "highest_filled_level_eV": -7.18, "orbital_gap_eV": 4.82, "zero_point_energy_kJ_per_mol": 224.5, "entropy_at_298_K_J_per_mol_K": 442, "strongest_harmonic_infrared_bands_[cm⁻¹,km/mol]": [[383, 62], [395, 68], [976, 79], [1219, 57], [2990, 136]], "atoms_Å": "Sn 0.000 0.000 0.000; Cl 0.609 -0.899 2.049; Cl -2.284 -0.210 -0.187; Cl 0.590 2.224 0.032; C 2.280 -0.670 -1.742; N 0.852 -0.862 -1.586; C 0.417 -2.205 -1.914; H 2.548 -0.842 -2.790; H 2.881 -1.353 -1.126; H 2.560 0.356 -1.497; H -0.663 -2.301 -1.792; H 0.648 -2.405 -2.966; H 0.908 -2.981 -1.311"}}, {"species": "SnCl2(NMe2)", "name": "dichloro(dimethylamido)tin", "formula": "C2H6Cl2NSn", "spin": "doublet", "⟨S²⟩_in_ωB97M-V": 0.756, "starts_relaxed": {"by the learned potential": 24, "by DFT, until clearly higher": 1}, "in_PBE0-D3(BJ)": {"bonds_to_the_centre": [{"ligand": "Cl", "count": 2, "distances_Å": {"Sn–Cl": 2.409}, "bond_order": 0.79, "relaxed_force_constant_N_per_m": 149, "ligand's_intrinsic_charge_e": -0.45}, {"ligand": "NMe2", "count": 1, "distances_Å": {"Sn–N": 2.277}, "bond_order": 0.55, "relaxed_force_constant_N_per_m": 41, "ligand's_intrinsic_charge_e": 0.2}], "angles_degrees": {"Cl–Sn–Cl": [100], "Cl–Sn–N": [89]}, "centre's_charge_e": {"intrinsic": 0.7, "Bader": 1.23}, "centre's_intrinsic_spin_population": 0.03, "dipole_moment_D": 6.43, "highest_filled_level_eV": -6.91, "orbital_gap_eV": 2.83, "zero_point_energy_kJ_per_mol": 214.6, "entropy_at_298_K_J_per_mol_K": 433, "strongest_harmonic_infrared_bands_[cm⁻¹,km/mol]": [[313, 81], [329, 44], [1012, 50], [1234, 26], [3004, 33]], "atoms_Å": "Sn 0.000 0.000 0.000; Cl -0.752 -1.706 1.525; Cl 0.503 1.755 1.571; C 2.430 -2.170 0.187; N 2.126 -0.776 0.251; C 3.255 0.098 0.228; H 1.517 -2.763 0.202; H 3.021 -2.401 -0.708; H 3.041 -2.448 1.055; H 3.867 -0.078 -0.665; H 2.936 1.137 0.271; H 3.891 -0.109 1.098"}}, {"species": "Cl", "name": "chlorine atom", "formula": "Cl", "smiles": "[Cl]", "spin": "doublet", "⟨S²⟩_in_ωB97M-V": 0.752}], "run_times": ["search over shapes, conformers and spins, with the learned potential OrbMol-v2, 2 runs (12 to 13 atoms): 39 to 46 s each on 4 vCPUs (AMD EPYC).", "PBE0-D3(BJ) relaxations and vibrations, in the DFT code, 2 runs (12 to 13 atoms): 165 to 225 s each on 8 vCPUs (AMD EPYC).", "single points in four functionals, with PBE0's charges and bond orders, in the DFT code, 2 runs (12 to 13 atoms): 85 to 88 s each on 8 vCPUs (AMD EPYC).", "PBE0-D3(BJ) relaxations and vibrations, in the DFT code (1 atoms): 5 s on 4 vCPUs (Intel Xeon).", "single points in four functionals, with PBE0's charges and bond orders, in the DFT code (1 atoms): 7 s on 4 vCPUs (Intel Xeon).", "PBE0 single points without and with spin–orbit coupling, in the DFT code, 3 runs (2 to 13 atoms): 3 to 115 s each on 4 vCPUs (AMD EPYC).", "CCSD(T) in a triple-zeta basis, and MP2 in a quadruple-zeta one, in the DFT code, 2 runs (12 to 13 atoms): 132 to 704 s each on 16 vCPUs (AMD EPYC).", "CCSD(T) in a triple-zeta basis, and MP2 in a quadruple-zeta one, in the DFT code (1 atoms): 4 s on 4 vCPUs (AMD EPYC).", "PBE0-D3(BJ) single points of the two unrelaxed fragments, in the DFT code (12 atoms): 13 s on 4 vCPUs (AMD EPYC)."]}